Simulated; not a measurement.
{"formula": "BaIrB", "space_group": "Cmce", "property": "Mössbauer parameters", "of": {"nucleus": "193Ir"}, "method": {"name": "r²SCAN", "program": "dft", "known_error": "These runs use's own PAW data, which differ from the ground state's."}, "notes": ["Spin–orbit coupling is left out, which can move the gradients at and beside Ir. In our tests it moved some heavy elements' by next to nothing, and Bi's in Bi₂Se₃ by over half."], "caution": "The crystal's structure or ground state is in some doubt; see the notes after the results.", "structure": {"cell": {"a": 10.24, "b": 7.123, "c": 7.093}, "sites": [["Ba", "8d", 0.1865, 0, 0], ["Ir", "8f", 0, 0.1378, 0.3623], ["B", "8f", 0, 0.1548, 0.6557]], "relaxed_in": "r²SCAN", "starting_structure": "a guess, made by putting other elements into another crystal's structure, and relaxing or resizing it with learned potentials"}, "values": {"sites": {"Ir": {"isomer_shift_mm_per_s": 1.83, "quadrupole_splitting_mm_per_s": -8.37, "Vzz_1e21_V_per_m2": -53.8, "asymmetry": 0.23, "Vzz_axis": "towards a neighbouring B"}}}, "ground_state": {"method": "r²SCAN", "program": "dft", "energy_above_hull_meV_per_atom": 0, "magnetic_order": "none"}, "notes_on_the_results": {"notes": ["The parameters are for atoms at rest. Velocities are for the γ ray of 73 keV. The splitting has the sign of eQVzz, for the ground level's tabulated quadrupole moment Q of +751 mb (Stone, IAEA, INDC(NDS)-0833, 2021).", "By Löwdin's projections in the DFT code, Ir's d orbitals hold 7.94 electrons, and dxy + dx²−y² − (dxz + dyz)/2 − dz² is +0.33, with z along the axis of Vzz. These counts move charge from anions to cations, so they compare only between sites with like neighbours, and to about 0.03 electron. A positive imbalance makes Vzz more positive, but uneven p orbitals, which aren't counted, often outweigh it.", "The isomer shift is against Ir metal, from the density at the nucleus by a straight line that is fitted to the measured shifts of 7 sites. So few sites make the known error itself unsure, and five of them are complex ions, which we calculated in salts of our own choice.", "The remaining notes are on the crystal's structure and ground state.", "Learned potentials relaxed some other structures of this formula and put them higher, and DFT didn't calculate them, so one may still be lower."]}, "run_times": {"this_property": ["r²SCAN single point with electric field gradients (12 atoms, 800 k-points): 1.9 min on 4 vCPUs (Intel Xeon).", "r²SCAN single point with electric field gradients on a coarser k-mesh as a check (12 atoms, 384 k-points): 51 s on 4 vCPUs (Intel Xeon).", "r²SCAN single point (12 atoms, 384 k-points): 12 s on 16 vCPUs (AMD EPYC).", "Together these used 14 vCPU-minutes."]}}